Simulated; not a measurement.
{"formula": "YTaO4", "space_group": "P2/c", "property": "the gap and the moments in a hybrid functional", "method": {"name": "a hybrid functional, starting from the crystal as relaxed in r²SCAN", "program": "dft", "settings": {"hybrid": "B3LYP"}, "run_in": "B3LYP", "as_run": ["The DFT code calculated the crystal as relaxed in r²SCAN, with no atom moved, in B3LYP, which has 20% exact exchange at every range, with parameters fitted to molecules."], "in_general": "Bands and any moments are made self-consistent in the hybrid from the ground state's magnetic order, with atoms held and without spin–orbit coupling. The less a crystal screens, the more exact exchange it needs. In our tests against 125 nonmagnetic solids' measured gaps, HSE06 was mostly nearer where PBE0 gave under 5 eV, which averaged 0.5 too wide. PBE0 was nearer above. Beyond 6.5 eV both fell short. The DFT code gives the levels and the moments, and our own scripts find the band edges among them."}, "notes": ["The DFT code calculated the crystal as relaxed in r²SCAN, with no atom moved, in B3LYP, which has 20% exact exchange at every range, with parameters fitted to molecules."], "structure": {"cell": {"a": 5.115, "b": 5.459, "c": 5.305, "beta": 96.46}, "sites": [["Y", "2e", 0, 0.234, 0.25], ["Ta", "2f", 0.5, 0.6947, 0.25], ["O", "4g", 0.2512, 0.0841, 0.5994], ["O", "4g", 0.2683, 0.4367, 0.9925]], "relaxed_in": "r²SCAN", "starting_structure": "a measured one from the Crystallography Open Database"}, "values": {"band_gap_by_B3LYP_in_eV": 6.01}, "notes_on_the_results": {"notes": ["Band gap (B3LYP): 6.01 eV, indirect, from Γ to a point near k = (0.34, 0.5, 0.36). The least direct gap is 6.41 eV, at a point near k = (0.27, 0.29, 0.29). r²SCAN's own gap is 4.59 eV, and its least direct gap is 4.98 eV. Here k is in the reciprocal axes of the conventional cell."]}, "run_times": {"this_calculation": ["B3LYP single point with band energies (12 atoms, 40 k-points, bands at 8 k-points): 33 s on 16 vCPUs (Intel Xeon)."]}}